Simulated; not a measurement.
{"film": "amorphous In–Ga–Zn oxide (In:Ga:Zn = 2:3:1)", "defect": "one added H", "series": "Added H atoms in amorphous In–Ga–Zn oxide (In:Ga:Zn = 2:3:1), from site to site", "method": "Plane-wave PAW DFT in our DFT code, at the one k-point (¼, ¼, ¼) and at the film's own fixed lattice. r²SCAN found the structures, with the middle of a smooth cutoff at 330 eV in the searches and then at 540 eV. HSE06, DD-PBE0 and HISS are single points at those structures, at 510 eV. DD-PBE0 has 1/ε∞ = 0.282 of exact exchange, by the film's calculated ε∞, and HISS is a double range-separated hybrid. An even number of electrons was relaxed without spin, and then tested for a lower magnetic state in r²SCAN, but in the hybrids only at saddles with a narrow gap. \"HSE06, relaxed\" is no single point, but has each structure converged again in HSE06. At each charge DFT relaxed starting structures about the site, and for a full shell that stayed there a learned potential proposed more. The lowest form at the site was taken, which needn't be the lowest in the cell. Where hops were searched, it then settled, step by step, into any lower minimum that it reaches with its electrons kept, either over less than 0.2 eV or, if that minimum is no hop away, by a way no higher than its lowest hop. Values are for the settled form unless they say otherwise. H was searched throughout one sphere, of radius 3.5 Å about an O, so its forms lie at different places. At +1 it's a hydroxyl. At −1 it was searched as H⁻ on metal, and separately as a hydroxyl beside two electrons that metals trap within 4.2 Å of the H, and a level takes the lower of those in each method unless it says otherwise. That second search mostly began by drawing two metals together as the O between them made way. It had no learned potential, hops or settling, so how fast its form arises is unknown, and charge 0 wasn't started from it. A formation energy has the Fermi level at the conduction edge, counts O from ½O₂ and H from ½H₂ at rest, and has Kumagai and Oba's correction for a charge's images. A level (q/q′) is the Fermi level at which those charges tie. Levels are counted from the same method's conduction edge in the perfect cell, with its atoms at rest, so a negative one is in the gap and a positive one in the band. That edge is at Γ, from a 2×2×2 mesh. Electrons that spread over more than a quarter of the atoms are the band's, and give no value. Atoms' shares and charges, lengths and harmonic wavenumbers are r²SCAN's. A free energy adds the ideal gas and three modes for each atom that comes or goes, and no other change in the film's vibrations or edges. To see whether the glass itself had relaxed, each full shell's form was undone, with any missing O put back in the best of up to 25 holes. A form one hop away wasn't, and may include such a gain. It's the end of one of the lowest few hops, and others may end lower. In, Ga and Zn count as bonded to O within 2.65, 2.35 and 2.5 Å, and to H within 2.45, 2.2 and 2.25. A bond to O is broken or made if it passes that by 0.15 Å on both sides. Coordinates are in Å from the O, the vacant site, the H or the middle of two H.", "film's_making": "The film is modelled by 8 cubic, periodic and stoichiometric cells of 174 atoms, with no surface and no hydrogen of their own. A learned potential cooled each from a melt, at 10 K/ps from 1,900 to 700 K, at no pressure. r²SCAN relaxed the cells to zero pressure, though a cube keeps a shear stress of about 1 GPa, and aged them: it put a vacancy (neutral, and +2) or a proton at each O, or a hydride beside each metal atom, relaxed, undid that and relaxed again, and kept any form that was over 0.04 eV lower with no O–O or metal–metal bond. A wider search can still find lower ones. A sputtered or ALD film isn't made so, and its structure may differ.", "known_errors": "At 34 sites r²SCAN's search was repeated with twice the effort and another seed. Of their 60 forms, 49 kept their energy within 0.05 eV. Seven came out lower, by up to 0.4 eV (about 30% of r²SCAN's gap), and four higher, by up to 0.75. Forms in five compositions were relaxed again in cells eight times as large, in r²SCAN at the lower cutoff and with no new search. Some bare vacancies then gave their electrons to the band, and fell by 0.4 to 1.5 eV (30% of r²SCAN's gap or more), so the small cell can hold forms that a film wouldn't. They were all three neutral ones whose filled level lay within 0.3 eV of the conduction edge, three of 13 from there to 0.7, and seven of nine at +1 within 0.6, but none of 13 deeper forms. With electrons kept at the defect, 39 levels moved by 0.05 eV (root mean square; 4% of that gap), and 81 formation energies by 0.06, but 20 others, in which more than five atoms move over 0.5 Å, by 0.18 (15%). At the same structures, 16 r²SCAN levels differed in VASP by 0.04 eV, and 40 formation energies by 0.07 (root mean squares; 3 and 5% of the gap). From each method's conduction edge, 29 levels lay on average 0.57 eV higher in r²SCAN than in the RPA with G₀W₀'s edge, and 0.40 higher in HSE06 (19 and 14% of G₀W₀'s gap). DD-PBE0's and HISS's differed from the RPA's by 2 and 5% of it (root mean squares), though their gaps are 17% wider. Those tests were made before the hydroxyl was searched at −1. With about twice the starts its energy stayed within 0.05 eV at 17 of 24 sites, fell at six, by up to 0.3 eV (about 25% of r²SCAN's gap), and rose at one, by 0.4. A site then also starts from the whole cell's other minima, which lowered about one in eight, by a median of 0.3 eV and up to 1.2. Others may be missed by as much. In cells eight times as large, 20 forms with two electrons trapped beside one H were relaxed again too. Five of the nine whose filled level lay over r²SCAN's conduction edge or within 0.3 eV of it gave them to the band, but none of 11 deeper ones. With their electrons kept, their levels moved by 0.05 eV (root mean square; 3% of r²SCAN's gap). With the hydroxyl, 13 r²SCAN levels differed in VASP by 0.02 eV (2% of the gap), and 11 lay on average 0.57 eV over the RPA's, HSE06's 0.36 over, DD-PBE0's 0.04 under and HISS's 0.06 over (19, 12, 1 and 2% of G₀W₀'s gap). The correction for images puts its whole charge at the H, which by a model of two point charges lowers its level by about 0.02 eV.", "lab_check": "We found no measured thermodynamic level or formation energy of this defect in an amorphous film, so those and their trends with composition are unchecked. r²SCAN and HSE06 make H a shallow donor in crystalline ZnO, In₂O₃ and β-Ga₂O₃, as H or muonium is observed to be, while DD-PBE0 and HISS put its (+1/−1) level 0.3 eV under β-Ga₂O₃'s conduction edge. In dense amorphous InGaZnO₄ each method makes the lowest H⁺ stabler than the lowest H⁻ up to the conduction edge, in all eight cells, and in HSE06 no neutral atom was stable at any of 58 sites, as measured carriers and muons imply. A hydroxyl beside two trapped electrons, which was searched after that check, is stabler than the cell's lowest H⁺ at the edge in one of them in DD-PBE0 and HISS, and in none in r²SCAN or HSE06. With no bar set, H⁻'s filled level there (at the 50 or so sites where it stood out from the valence band) was on average 27% shallower in HSE06 than a measured state that grows with H but may be OH's, and 3 to 6% deeper in HISS and DD-PBE0. Five of hydrogen's harmonic wavenumbers in crystalline ZnO and In₂O₃ were 5.3% from measured ones in r²SCAN (root mean square, with the stretches' anharmonicity taken out), which just misses our bar of 5%. HSE06's gap of amorphous InGaZnO₄ is 21% under measured ones, and DD-PBE0's and HISS's are 8 to 9% over.", "cell": {"atoms": "In24 Ga36 Zn12 O102", "side_Å": 13.04, "film's_density_g/cm³": 5.81}, "site": "cell 4, site 163, an O that was chosen at random, apart from its cell's others", "cell's_gap_eV": {"r²SCAN": 1.7, "HSE06": 2.83, "DD-PBE0": 3.84, "HISS": 3.78, "HSE06, relaxed": 2.9}, "calculated_static_permittivity_in_the_correction": 12.9, "charges": [{"charge": "+1", "starting_structures": "59, of which 12 went to another place or bonding", "hydrogen_is": "a hydroxyl", "hydrogen": [{"nearest_O_Å": 1.011, "next_O_Å": 1.53, "between_those_O_Å": 2.52, "nearest_O's_metals": "Ga at 1.88 Å (4 O), Ga at 1.95 Å (5 O)", "Bader_charge_e": 0.63}], "from_the_chosen_site_Å": 3.31, "film's_change": {"furthest_move": "O by 1.22 Å", "move_over_0.5_Å": "5 O and 2 Ga", "bonds_broken": "1 In–O and 2 Ga–O", "bonds_made": "1 In–O and 1 Ga–O"}, "atoms_within_3.5_Å_xyz": "H 0.00 0.00 0.00; O 0.54 0.50 -0.70; O -0.86 -0.95 0.83; Ga 0.25 -0.61 -2.19; Ga -1.20 0.32 2.16; Ga 1.90 1.62 0.14; O -1.62 1.84 1.19; O 0.95 1.92 1.73; Ga -0.17 -2.54 1.32; O -1.55 -0.49 -2.43; Zn 2.53 -1.46 -0.51; O 2.96 0.13 0.52; O 1.21 -2.11 -1.81; O 1.70 -2.34 1.23; Ga -2.62 -1.65 -1.17; Ga -2.97 1.54 -0.05; O -3.35 -0.24 -0.07", "H's_wavenumbers_cm⁻¹": [2813, 1310, 946], "formation_energy_eV": {"r²SCAN": -0.8, "HSE06": -0.69, "DD-PBE0": -0.31, "HISS": -0.54, "HSE06, relaxed": -0.67}, "of_which_the_images'_correction_in_r²SCAN_eV": 0.12}, {"charge": "0", "searched_without": "any start from the hydroxyl beside trapped electrons, which with one electron may be a form too, and the lowest", "starting_structures": "2, of which 1 trapped their charge elsewhere in the film and 1 gave electrons to the conduction band", "no_form": "r²SCAN found none here, and the hybrids weren't tried."}, {"charge": "−1", "searched_as": "H⁻ on metal", "starting_structures": "45, of which 9 went to another place or bonding and 5 gave electrons to the conduction band", "hydrogen_is": "H on metal", "hydrogen": [{"nearest_O_Å": 2.535, "its_metals": "In at 1.80 Å (5 O), Zn at 1.85 Å (4 O)", "Bader_charge_e": -0.45}], "from_the_chosen_site_Å": 0.4, "film's_change": {"furthest_move": "O by 2.29 Å", "move_over_0.5_Å": "6 O, 1 In and 3 Ga", "bonds_broken": "4 In–O, 5 Ga–O and 1 Zn–O", "bonds_made": "4 In–O and 2 Ga–O"}, "atoms_within_3.5_Å_xyz": "H 0.00 0.00 0.00; In 0.85 0.52 1.50; Zn 0.68 0.80 -1.53; Ga -2.23 -0.38 0.60; O 0.93 2.33 -0.36; In 0.13 -2.37 -0.97; O 1.72 -1.04 -1.60; O -1.32 -0.22 2.20; O -1.82 -1.77 -0.49; O 1.39 -2.25 0.75; O -0.79 0.42 -2.73; O -2.74 1.22 -0.08; O 2.90 0.60 0.82; O 1.12 -0.56 3.25", "H's_wavenumbers_cm⁻¹": [1475, 1054, 714], "highest_filled_Kohn–Sham_level_with_over_8%_on_H,_where_near_or_over_the_valence_edge_eV": {"HISS": -3.63}, "formation_energy_eV": {"r²SCAN": 1.14, "HSE06": 0.96, "DD-PBE0": 0.49, "HISS": 0.4, "HSE06, relaxed": 0.91}, "of_which_the_images'_correction_in_r²SCAN_eV": 0.1}, {"charge": "−1", "searched_as": "a hydroxyl beside two trapped electrons", "starting_structures": "95, of which 21 went to another place or bonding, 42 gave electrons to the conduction band and 2 trapped their charge elsewhere in the film", "hydrogen_is": "a hydroxyl", "hydrogen": [{"nearest_O_Å": 1.004, "next_O_Å": 1.68, "between_those_O_Å": 2.68, "nearest_O's_metals": "Zn at 1.94 Å (5 O), In at 2.05 Å (6 O), In at 2.52 Å (6 O)", "Bader_charge_e": 0.63}], "trapped_electrons": {"of_the_highest_filled_level": "Ga with 3 O has 22% (and gains 0.68 e), Ga with 3 O has 18% (and gains 0.55 e)", "closest_of_those_metals": "Ga–Ga at 2.39 Å, against 3.36 in the perfect film"}, "from_the_chosen_site_Å": 1.23, "film's_change": {"furthest_move": "O by 1.50 Å", "move_over_0.5_Å": "7 O and 3 Ga", "bonds_broken": "1 In–O and 4 Ga–O", "bonds_made": "3 In–O"}, "atoms_within_3.5_Å_xyz": "H 0.00 0.00 0.00; O 0.92 -0.40 -0.07; O -1.63 0.36 0.23; Ga -1.66 -1.37 0.92; Zn 1.84 0.30 -1.63; O -0.32 -1.00 2.31; In 1.94 -0.36 1.70; O -0.90 -2.42 -0.41; O 0.39 -0.14 -2.91; Ga -2.10 1.82 1.27; In 1.10 -2.81 -0.77; O 2.22 2.04 -0.89; Ga -0.54 1.47 -2.90; O -0.37 2.92 -1.81; O -1.02 1.78 2.81; Ga 0.96 3.30 -0.63", "H's_wavenumbers_cm⁻¹": [2922, 1175, 1050], "trapped_electrons'_Kohn–Sham_level_eV": {"r²SCAN": -1.01, "HSE06": -1.71, "DD-PBE0": -2.64, "HISS": -2.37, "HSE06, relaxed": -1.72}, "formation_energy_eV": {"r²SCAN": 1.49, "HSE06": 1.37, "DD-PBE0": 0.94, "HISS": 0.97, "HSE06, relaxed": 1.33}, "of_which_the_images'_correction_in_r²SCAN_eV": 0.09, "relaxed_at_+1,_in_r²SCAN_at_the_lower_cutoff": {"over_the_form_given_at_+1_eV": 0.69, "film's_furthest_atom_from_its_first_place_Å": 0.97}}], "level_(+1/−1)_from_the_conduction_edge_eV": {"r²SCAN": 0.97, "HSE06": 0.82, "DD-PBE0": 0.4, "HISS": 0.47, "HSE06, relaxed": 0.79}, "that_level_with_each_form_at_−1_eV": {"searched as H⁻ on metal": {"r²SCAN": 0.97, "HSE06": 0.82, "DD-PBE0": 0.4, "HISS": 0.47, "HSE06, relaxed": 0.79}, "searched as a hydroxyl beside two trapped electrons": {"r²SCAN": 1.14, "HSE06": 1.03, "DD-PBE0": 0.62, "HISS": 0.76, "HSE06, relaxed": 1.0}}, "stable_charge_at_the_conduction_edge,_before_any_hop": {"r²SCAN": "+1", "HSE06": "+1", "DD-PBE0": "+1", "HISS": "+1", "HSE06, relaxed": "+1"}, "those_methods_agree_on_it": true, "notes": ["At charge +1, the film doesn't go back once the defect is undone, but in r²SCAN stays 0.40 eV over where it began.", "In the first form at −1, the film doesn't go back once the defect is undone, but in r²SCAN stays 0.39 eV over where it began.", "In the second form at −1, the film doesn't go back once the defect is undone, but in r²SCAN stays 0.06 eV over where it began."], "note_on_the_runs": "A run of rough relaxations has up to four, with the time of all and the steps of the longest.", "run_times": ["rough r²SCAN relaxations of a search, in our DFT code, 27 runs (175 atoms): 150 to 407 s each on 8 vCPUs (AMD EPYC, Intel Xeon).", "relaxations with a learned potential, and not DFT, 2 runs (175 atoms): 5 to 6 s each on one shared H100.", "rough r²SCAN relaxations of a search, in our DFT code, 31 runs (174 to 175 atoms): 98 to 2,199 s each on 4 vCPUs (AMD EPYC, Intel Xeon).", "r²SCAN relaxation and single point, in our DFT code, 6 runs (174 to 175 atoms): 158 to 629 s each on 8 vCPUs (AMD EPYC, Intel Xeon).", "single points in HSE06, DD-PBE0, HISS, with the search for lower states, in our DFT code, 3 runs (175 atoms): 46 to 67 s each on one H100.", "HSE06 relaxation and single point, in our DFT code, 3 runs (175 atoms): 26 to 38 s each on one H100.", "r²SCAN force constants by finite differences, in our DFT code, 3 runs (175 atoms): 221 to 893 s each on 8 vCPUs (AMD EPYC, Intel Xeon).", "the molecule H₂ in each method, in our DFT code (2 atoms): 59 s on one H200.", "rough r²SCAN relaxations of a search, in our DFT code (174 atoms): 9 s on one H200.", "r²SCAN relaxation and single point, in our DFT code (174 atoms): 19 s on one H200.", "single points in HSE06, DD-PBE0, HISS, with the search for lower states, in our DFT code (174 atoms): 41 s on one H200.", "HSE06 relaxation and single point, in our DFT code (174 atoms): 30 s on one H200.", "single points in r²SCAN, HSE06, DD-PBE0, HISS, with the search for lower states, in our DFT code (174 atoms): 136 s on one H200.", "single points in HSE06, with the search for lower states, in our DFT code (174 atoms): 39 s on one H200."]}